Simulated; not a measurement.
{"formula": "LiCaUN3", "space_group": "P2_1/m", "property": "effective masses", "method": {"name": "r²SCAN without spin–orbit coupling or phonons, as the bare bands' conductivity masses, averaged over each edge's carriers at 300 K", "program": "The DFT code and BoltzTraP2 26.3.1"}, "notes": ["A carrier's mass is the harmonic mean over directions.", "The distance to the next band is the least at one k-point, among the states within 0.1 eV of the edge.", "A density-of-states mass gives the effective density of states at 300 K, and can lie under the conductivity mass where a band isn't parabolic.", "In reality an actinide's 5f bands are much changed by spin–orbit coupling and by correlation, which are left out, so the figures for any edge that is made of them are only a rough guide.", "Coordinates of k are in the reciprocal axes of the conventional cell.", "The remaining notes are on the crystal's structure and ground state.", "In our tests against measurement, r²SCAN bound U₂N₃ too strongly, by 0.12 to 0.15 eV per atom, though it had UN's formation energy right.", "The gap in r²SCAN is typically 20 to 30% too narrow, by our tests.", "With spin–orbit coupling a gap in r²SCAN is usually too narrow, so it needn't be nearer the real one than the gap without."], "caution": "Some of these results are doubtful; see the notes after them.", "structure": {"cell": {"a": 5.972, "b": 3.587, "c": 8.322, "beta": 102.66}, "sites": [["Li", "2e", 0.1573, 0.25, 0.046], ["Ca", "2e", 0.8677, 0.25, 0.3087], ["U", "2e", 0.6271, 0.25, 0.6774], ["N", "2e", 0.2932, 0.25, 0.4998], ["N", "2e", 0.463, 0.25, 0.2112], ["N", "2e", 0.9483, 0.25, 0.8157]], "relaxed_in": "r²SCAN", "starting_structure": "a calculated one from the Alexandria database"}, "values": {"electron_mass_mₑ": 16, "electron_masses_by_direction_mₑ": {"at 16° from the normal to the bc plane": 13, "along b": 13, "at 16° from c": 27}, "electron_density_of_states_mass_mₑ": 12, "effective_density_of_conduction_states_at_300_K_per_cm3": 1.1e+21, "conduction_bottom_at": "zone-boundary point k = (0.5, 0, −0.5)", "distance_to_the_next_conduction_band_eV": 0.12, "hole_mass_mₑ": 4.3, "hole_masses_by_direction_mₑ": {"at 11° from the normal to the bc plane": 3.0, "along b": 3.3, "at 11° from c": 16}, "hole_density_of_states_mass_mₑ": 6.4, "effective_density_of_valence_states_at_300_K_per_cm3": 4e+20, "valence_top_at": "zone-boundary point k = (0, 0, 0.5)", "distance_to_the_next_valence_band_eV": 0.07}, "ground_state": {"method": "r²SCAN", "program": "dft", "energy_above_hull_meV_per_atom": 73, "magnetic_order": "none"}, "notes_on_the_results": {"notes": ["HSE06 puts the conduction bottom near k = (0.38, 0.37, −0.04), so the electrons' masses may differ from these.", "HSE06 puts the valence top near k = (0.2, 0, −0.03), so the holes' masses may differ from these.", "The gap of these bands, 1.42 eV, is well under HSE06's with spin–orbit coupling, 2.37, so their edges may be other states than the real ones, or have other shapes."], "on_the_method": {"known_error": "We have no test on bands as narrow as its electrons' and holes', whose masses depend strongly on the functional, and whose real carriers often hop as small polarons."}}, "run_times": {"this_property": ["r²SCAN single point with band energies, 2 runs (12 atoms, 60 k-points): 10 s (bands at 1 k-point) and 17 s (bands at 88 k-points) on 4 vCPUs (Intel Xeon).", "r²SCAN single point with band energies, 4 runs (12 atoms, 60 k-points): from 10 s (bands at 296 k-points) to 17 s (bands at 320 k-points) on 16 vCPUs (Intel Xeon), summing to 48 s.", "BoltzTraP2, band interpolation and Boltzmann transport (12 atoms, 8 bands, 608 irreducible k-points): 13 s on 4 vCPUs (AMD EPYC).", "Together these used 15 vCPU-minutes."]}}